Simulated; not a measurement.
{"formula": "SrLaGa4", "space_group": "Immm", "property": "plasma frequency and Fermi velocity", "method": {"name": "r²SCAN", "program": "The DFT code and BoltzTraP2 26.3.1", "known_error": "In our tests on 28 metals, its plasma frequencies missed the measured ones by 13% in the median and were mostly too high, most of all in the magnets Fe and FeSn, at 1.7 and 2.6 times the measured."}, "notes": ["BoltzTraP2 interpolated the bands from 645 irreducible k-points. The sums over the Fermi surface are at 300 K, without spin–orbit coupling. The plasma frequency is Drude's, unscreened. All electrons are taken to have one mean free path λ, which isn't calculated. Correlations that make electrons heavier are left out."], "values": {"plasma_frequency_eV": 2.52, "rms_fermi_velocity_1e5_m_per_s": 3.87, "resistivity_times_mean_free_path_1e-16_ohm_m2": 32.6, "lowest_plasma_frequency_eV": 1.74, "highest_plasma_frequency_eV": 3.08, "resistivity_times_mean_free_path_along_best_axis_1e-16_ohm_m2": 23.6, "resistivity_times_mean_free_path_along_worst_axis_1e-16_ohm_m2": 58.2}, "structure": {"cell": {"a": 4.302, "b": 7.451, "c": 9.238}, "sites": [["Sr", "2a", 0, 0, 0], ["La", "2c", 0.5, 0.5, 0], ["Ga", "8l", 0, 0.3322, 0.2406]], "relaxed_in": "r²SCAN", "starting_structure": "a calculated one from the Alexandria database"}, "ground_state": {"method": "r²SCAN", "program": "dft", "energy_above_hull_meV_per_atom": 13, "magnetic_order": "none"}, "notes_on_the_results": {"notes": ["The plasma frequency is 3.08 eV along a, 2.54 along b and 1.74 along c, with a root mean square of 2.52. On their own k-mesh, these sums have 0.40 states per eV and atom at the Fermi level.", "The resistivity times λ is 23.6 × 10⁻¹⁶ Ω m² along a, 30.9 along b and 58.2 along c, with a harmonic mean of 32.6."]}, "run_times": {"this_property": ["r²SCAN single point with band energies (6 atoms, 360 k-points, bands at 98 k-points): 16 s on 4 vCPUs (AMD EPYC).", "r²SCAN single point with band energies, 4 runs (6 atoms, 360 k-points): from 9 s (bands at 244 k-points) to 12 s (bands at 320 k-points) on 16 vCPUs (AMD EPYC), summing to 42 s.", "BoltzTraP2, band interpolation and Boltzmann transport, 3 runs (6 atoms, 4 bands): from 4 s (98 irreducible k-points) to 6 s (645 irreducible k-points) on 4 vCPUs (AMD EPYC), summing to 14 s.", "Together these used 13 vCPU-minutes."]}}